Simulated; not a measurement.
{"formula": "HgCd3Se4", "space_group": "P-43m", "property": "point defect", "of": {"defect": "Se on Hg's site"}, "method": {"name": "r²SCAN+rVV10 supercell at one k-point, searched from several starting structures in PBEsol, corrected for its size, and set against HSE06's band edges", "program": "VASP 6.6.1, with our DFT code for the band edges and the permittivity, and pydefect 0.10.1 for the correction"}, "notes": ["Charges from +4 to −2 were calculated, in a supercell of 48 atoms whose images lie 10.6 Å apart. There, at one mean-value k-point, away from Γ, VASP relaxed 24 defect structures with PBEsol, and then, with r²SCAN+rVV10, the best at each charge that the defect held. A relaxation stops, often at its first step in the second functional, once it is predicted to gain under 4 meV more in the first or 8 meV in the second, and that gain is counted. One that runs out of steps may have up to 50 meV left. The size correction (after Kumagai and Oba) uses a static permittivity of 13.1.", "The remaining notes are on the crystal's structure and ground state.", "Without spin–orbit coupling, a narrow gap in r²SCAN+rVV10 of a compound of Sb, Te, Hg or Tl can be too wide as well as too narrow.", "With spin–orbit coupling a gap in r²SCAN+rVV10 is usually too narrow, so it needn't be nearer the real one than the gap without."], "caution": "Some of these results are doubtful; see the notes after them.", "values": {"host_band_gap_eV": 1.07, "stable_charges": [2, 1, 0], "transition_levels": [{"charges": "+2/+1", "above_valence_band_eV": 0.16, "below_conduction_band_eV": 0.91}, {"charges": "+1/0", "above_valence_band_eV": 0.38, "below_conduction_band_eV": 0.68}], "formation_energy_with_fermi_level_at_valence_band_top_eV": {"+2": 0.95, "+1": 1.11, "0": 1.49, "-1": 2.9, "-2": 4.18}, "formation_energy_with_fermi_level_in_mid_gap_eV": 1.49, "growth_for_these_energies": {"favours_the_defect": "most", "chemical_potentials_from_elements_at_0_K_eV": {"Se": 0.0, "Hg": -0.51}, "in_equilibrium_with": ["the phases into which the crystal would decompose, in its place", "elemental Se", "solid HgSe from the Materials Project"]}, "opposite_growth": {"chemical_potentials_from_elements_at_0_K_eV": {"Se": -0.51, "Hg": 0.0}, "in_equilibrium_with": ["the phases into which the crystal would decompose, in its place", "elemental Hg", "solid HgSe from the Materials Project"], "adds_to_formation_energy_eV": 1.01}, "unpaired_electrons": {"+2": 0, "+1": 1, "0": 0}, "capture_of_a_carrier": {"charge_before": 1, "captures": "electron", "zero_phonon_line_eV": 0.68, "relaxation_energy_eV": 0.54, "mean_phonon_energy_meV": 18, "huang_rhys_factor": null, "classical_barrier_to_nonradiative_capture_eV": 0.01, "emission_peak_if_radiative_eV": null, "emission_width_at_300_K_eV": null}}, "structure": {"cell": {"a": 6.112}, "sites": [["Hg", "1a", 0, 0, 0], ["Cd", "3c", 0, 0.5, 0.5], ["Se", "4e", 0.2516, 0.2516, 0.2516]], "relaxed_in": "r²SCAN+rVV10", "starting_structure": "a calculated one from the Alexandria database"}, "ground_state": {"method": "r²SCAN+rVV10", "program": "our DFT code", "energy_above_hull_meV_per_atom": 9, "magnetic_order": "none"}, "notes_on_the_results": {"notes": ["Aligned by the mean electrostatic potential, HSE06's valence-band top lies 0.26 eV below r²SCAN+rVV10's, and its conduction-band bottom 0.26 eV above r²SCAN+rVV10's, whose gap is 0.55 eV with the supercell's settings. These values leave out spin–orbit coupling, which narrows the ground state's gap by 0.11 eV. Unless it is said below, a deep level stays put while those edges move, so its depth changes by that edge's shift.", "No negative state was found to be stable in the gap (though the crossing (0/−1) lies only 0.34 eV inside the conduction band).", "At a charge of +2, it has 4 Se at 2.58 to 2.61 Å, where Hg had 4 Se at 2.66 Å. At a charge of +1, with one unpaired electron and 76% of the atoms' spin on two Se, it has 4 Se at 2.57 to 3.09 Å, where Hg had 4 Se at 2.66 Å, and lies 0.5 Å off the site. At a charge of 0, it has 3 Se at 2.56 to 2.61 Å, where Hg had 4 Se at 2.66 Å (of which 1 Se is now 3.41 Å away), and lies 0.9 Å off the site.", "At a charge of −2 it or the atoms near it can rearrange, but the best such structure that was found misses being stable by 0.56 eV where it comes nearest: it has 2 Se at 2.53 to 2.93 Å and 2 Cd at 2.73 to 2.79 Å, where Hg had 4 Se at 2.66 Å (of which 2 Se are now 3.60 Å away), and lies 1.7 Å off the site, and one Se atom has moved 1.2 Å away from the defect's site.", "These energies put the crystal 9 meV per atom above its competing phases of other formulas, which is within the functional's error, so it is taken as level with them, which narrows the chemical potentials' range or fixes them.", "At a charge of +1 the defect can capture an electron from the conduction-band bottom, which frees 0.68 eV. The atoms then move, by 12.5 amu^½ Å in mass-weighted distance, and give 0.54 eV to phonons, so the emission peaks at 0.14 eV. Of that relaxation, 0.10 eV is the correction for the cell's size, mostly for the ions' polarisation beyond it. The motion and its forces are only those within the cell. By the forces that set off that motion, the phonons' mean energy is 18 meV, and so the Huang–Rhys factor is 30. That makes the band 0.23 eV wide at half its height in the cold, and 0.40 eV at 300 K. The two states' parabolas cross 0.01 eV up, which is the classical barrier to capture without light. Any error in HSE06's gap passes into these energies. Stiff modes rule the phonons' mean energy, and far softer ones the atoms' motion, so that Huang–Rhys factor can't be trusted. By these energies so much of what the capture frees goes to phonons that it would hardly give light, so its peak and width are only for information. In our tests in GaN, this method's emission peaks were 0.15 to 0.9 eV too low.", "That near the valence-band top, and at so high a charge, (+2/+1) may not lie in the gap at all, given the error of the correction for the cell's size.", "The level (+2/+1) lies inside r²SCAN's own valence band, and would leave the gap if it moved with that edge to HSE06's. The charge +1 is stable by only 0.11 eV, which is within this method's error, so it may not be stable at all. Only the nearest neighbours are listed, so longer bonds may be left out."], "on_the_method": {"known_error": "This sort of defect wasn't checked systematically, but donors' levels deeper than 0.1 eV were 0.4 eV from measured ones on average, and anion vacancies' 0.6 eV; formation energies were 0.5 eV off for Schottky and Frenkel pairs, nearly all in halides, and a like calculation of neutral oxygen vacancies was 0.8 eV off."}}, "run_times": {"this_property": ["Our DFT code, r²SCAN single point, 2 runs (8 atoms): 7 s (54 k-points) and 10 s (256 k-points) on 4 vCPUs (AMD EPYC).", "Our DFT code, r²SCAN single point with band energies, 2 runs (8 atoms, 5×5×5 k-mesh): 6 s (bands at 2 k-points) and 14 s (bands at 36 k-points) on 4 vCPUs (AMD EPYC).", "Our DFT code, HSE06 single point (8 atoms, 5×5×5 k-mesh): 26 s on 16 vCPUs (AMD EPYC).", "Our DFT code, r²SCAN single point with band energies (8 atoms, 5×5×5 k-mesh, bands at 4 k-points): 6 s on 4 vCPUs (Intel Xeon 6975P-C).", "Our DFT code, r²SCAN DFPT Γ-point phonons, permittivity and Born charges with their ground state (8 atoms, 256 k-points, further k-points of its own for the field's response): 2.3 min on 4 vCPUs (AMD EPYC 9R45).", "pydefect, finite-size charge corrections, 24 runs: 2 to 5 s each on 4 vCPUs, summing to 79 s.", "Its runs, timed or not, include those on the perfect crystal, and any on an element, but not those behind its hull of competing phases."]}}